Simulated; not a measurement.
{"formula": "CuCd(SeO3)2", "space_group": "P2_1/c", "property": "relaxed structure and ground state", "method": {"name": "vdW-DF2", "program": "VASP 6.6.1", "in_general": "The crystal is relaxed with density functional theory in VASP, a plane-wave PAW code, using vdW-DF2, a nonlocal van der Waals functional, with spin. DFT starts from a learned potential's guess (PET-MAD or PET-OMat) where that lies near the starting structure, and from the starting structure too where the guess goes far. A few collinear magnetic orders are tried wherever a moment survives, and the relaxation keeps the starting symmetry unless such an order lowers it. All this is at 0 K, for perfectly ordered crystals, without zero-point energy, spin–orbit coupling or a Hubbard U. VASP gives the energies, forces and stresses, and our own optimiser moves the atoms and the cell, with the stress corrected for the finite cutoff."}, "values": {"volume_Å3_per_atom": 15.7, "density_g_per_cm3": 4.55, "formation_energy_eV_per_atom": -0.952, "band_gap_eV": 0.91, "least_direct_gap_eV": 0.91, "magnetic_order": "antiferromagnetic", "net_spin_moment_μB_per_formula_unit": 0.0, "largest_atomic_spin_moment_μB": 0.59}, "structure": {"cell": {"a": 7.798, "b": 10.841, "c": 7.449, "beta": 94.11}, "sites": [["Cu", "4e", 0.1873, 0.0855, 0.4848], ["Cd", "4e", 0.2356, 0.0514, 0.0191], ["Se", "4e", 0.0662, 0.7215, 0.7417], ["Se", "4e", 0.4472, 0.6087, 0.1959], ["O", "4e", 0.0396, 0.6223, 0.9244], ["O", "4e", 0.0477, 0.6153, 0.5611], ["O", "4e", 0.1417, 0.2099, 0.2829], ["O", "4e", 0.2869, 0.0081, 0.7173], ["O", "4e", 0.3665, 0.0152, 0.3337], ["O", "4e", 0.4919, 0.6422, 0.4223]], "relaxed_in": "vdW-DF2", "starting_structure": "a measured one from the Crystallography Open Database", "before_relaxation": {"space_group": "P2_1/c", "cell": {"a": 7.515, "b": 10.394, "c": 7.257, "beta": 94.4}, "sites": [["Cu", "4e", 0.1835, 0.0819, 0.4769], ["Cd", "4e", 0.2396, 0.0497, 0.0134], ["Se", "4e", 0.0676, 0.7201, 0.7462], ["Se", "4e", 0.4468, 0.6071, 0.1975], ["O", "4e", 0.0433, 0.6198, 0.9278], ["O", "4e", 0.0477, 0.6139, 0.5687], ["O", "4e", 0.139, 0.2109, 0.2787], ["O", "4e", 0.2882, 0.011, 0.7123], ["O", "4e", 0.3685, 0.0144, 0.3305], ["O", "4e", 0.4866, 0.6382, 0.424]]}}, "measured": ["Measured at an unlisted temperature: a = 7.515 Å, b = 10.394 Å, c = 7.257 Å and β = 94.40° (Cao et al., Dalton Transactions, 2015; COD 7035127). The relaxed volume is 11.1% larger. In the measured cell, the relaxed fractional coordinates put every atom within 0.08 Å of its measured place."], "notes_on_the_results": {"notes": ["Relaxed CuCd(SeO₃)₂: space group P2_1/c, 40 atoms in the primitive cell, 15.70 Å³ per atom, 4.55 g/cm³", "Neighbours: Cu has 5 O (4 at 1.98 to 2.03 and 1 at 2.56 Å). Cd has 6 O at 2.35 to 2.75 Å [1 more O at 3.02 Å]. Se1 and Se2 have 3 O at 1.74 to 1.80 Å [SeO₃ trigonal pyramid]. O1 has 1 Se at 1.76 Å and 2 Cu at 1.98 and 2.56 Å. O2 has 1 Se at 1.77 Å and 2 Cd at 2.35 and 2.36 Å. O3 and O5 have 1 Se at 1.78 to 1.80 Å, 1 Cu at 2.01 to 2.03 Å (Se–O–Cu 117 to 118°) and 1 Cd at 2.52 to 2.75 Å. O4 has 1 Se at 1.79 Å, 1 Cu at 2.03 Å (Se–O–Cu 116°) and 1 Cd at 2.36 Å. O6 has 1 Se at 1.74 Å and 1 Cd at 2.35 Å (Se–O–Cd 102°). The shortest Cu–Cu distance is 3.48 Å, Cu–Cd 3.53 Å and Cd–Cd 3.83 Å.", "Formation energy: −0.952 eV per atom, from fcc Cu (space group Fm-3m), hcp Cd (space group P6_3/mmc), trigonal Se (space group P3_121) and O₂ molecules.", "Magnetism: undecided, since the lowest states are too close to rank with confidence. One has a net moment of 1.0 μB per formula unit, and the results here are for another, which is antiferromagnetic, with no net moment. Spins are opposed in all of the Cu–Cu pairs at 3.48 Å. The spins form alternating (100) layers, 2.9 to 4.9 Å apart. The moments within atomic spheres, whose radii are about 0.4 of each atom's shortest bond and so grow with it, are Cu ±0.59, O1 ±0.09, O3 ±0.09, O4 ±0.05, O5 ±0.08 μB.", "No state is clearly lower than this one, of those found from 13 collinear starts. On the structure relaxed from parallel spins, rougher runs with fewer k-points give the states these energies in meV per Cu, by the share of Cu–Cu pairs that are opposed: none at 3.48 Å, none at 5.16 Å and all at 5.21 Å, −2.6; all at 3.48 Å, half at 5.16 Å and all at 5.21 Å, −2.1; none at 3.48 Å, half at 5.16 Å and all at 5.21 Å, −1.4; none at 3.48 Å, half at 5.16 Å and none at 5.21 Å, −1.0; this order (all at 3.48 Å, none at 5.16 Å and all at 5.21 Å), −0.7; parallel, 0. With the full k-points, and relaxed only where that promised a gain, this state lies 0.7 meV per Cu below parallel spins. Relaxing this order promised next to no gain, so its structure is the one to which the parallel start relaxed. The gap depends on the order: in vdW-DF2 and on the same k-points, the other state, with a net moment of 1.0 μB per formula unit, has a gap that is 0.07 eV narrower. The list leaves out further states, from +0.6 up.", "Band gap (vdW-DF2): 0.91 eV, direct, at the zone-boundary point k = (0.5, 0.5, 0). Here k is in the reciprocal axes of the conventional cell."]}, "run_times": {"this_calculation": ["The learned potential PET-MAD, first guess at the structure, which DFT may not use (40 atoms): 17 s on 4 vCPUs (AMD EPYC).", "VASP, vdW-DF2 single point, 22 runs: from 2.9 min (40 atoms, 16 k-points, light settings) to 75 min (80 atoms, 16 k-points, spin-polarised) on 32 vCPUs, summing to 5.8 h.", "The learned potential PET-OMat, finite-difference Hessian to precondition DFT's relaxation (40 atoms): 14 s on 4 vCPUs (Intel Xeon).", "VASP, vdW-DF2 relaxation (40 atoms, 3×3×3 k-mesh, spin-polarised, 5 steps): 30 min on 32 vCPUs (Intel Xeon).", "VASP, vdW-DF2 single point with band energies (40 atoms, 32 k-points, bands at 122 k-points, spin-polarised): 50 min on 32 vCPUs (Intel Xeon).", "Together these used 228 vCPU-hours."]}}